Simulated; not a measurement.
{"formula": "AgICl2", "space_group": "C2/m", "property": "Bader charges", "method": {"name": "r²SCAN+rVV10, with Bader's analysis of the density", "program": "our DFT code", "known_error": "In our tests on over 100 crystals, our DFT code's and VASP's mean charges of an element differed by 0.01 e in the median, and by about 0.3 e at most, in perchlorates, where our DFT code's match a calculation with all the electrons."}, "notes": ["A Bader charge is not an oxidation state: in a salt it's usually smaller, and in an alloy it also counts how the atoms share the space.", "Our own script averages the atoms' charges, and gives any maximum of the density on a bond between two like atoms of a non-metal or metalloid to those atoms.", "The values leave out spin–orbit coupling."], "caution": "The crystal's structure or ground state is in some doubt; see the notes after the results.", "structure": {"cell": {"a": 7.103, "b": 4.081, "c": 7.485, "beta": 92.1}, "sites": [["Ag", "2a", 0, 0, 0], ["I", "2d", 0, 0.5, 0.5], ["Cl", "4i", 0.3402, 0, 0.1839]], "relaxed_in": "r²SCAN+rVV10", "starting_structure": "a calculated one from the Alexandria database"}, "values": {"mean_charges_e": {"Ag": 0.65, "I": 0.34, "Cl": -0.5}, "mean_basin_volumes_Å3": {"Ag": 19.4, "I": 37.9, "Cl": 25.6}}, "ground_state": {"method": "r²SCAN+rVV10", "program": "our DFT code", "energy_above_hull_meV_per_atom": 31, "magnetic_order": "none"}, "notes_on_the_results": {"notes": ["The remaining notes are on the crystal's structure and ground state.", "At its size, the gap in r²SCAN+rVV10 is typically 20 to 40% too narrow, by our tests, and can be under half the real one."]}, "run_times": {"this_property": ["Our DFT code, r²SCAN+rVV10 single point with Bader charges (4 atoms, 360 k-points): 21 s on 4 vCPUs (Intel Xeon)."]}}